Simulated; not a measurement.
{"formula": "C14H12CdN6O2S2", "space_group": "P2_1/c", "property": "effective masses", "method": {"name": "r²SCAN+rVV10 without spin–orbit coupling or phonons, as the bare bands' conductivity masses, averaged over each edge's carriers at 300 K", "program": "The DFT code and BoltzTraP2 26.3.1"}, "notes": ["The layers lie in the bc plane.", "A carrier's mass is the harmonic mean over directions.", "The distance to the next band is the least at one k-point, among the states within 0.1 eV of the edge.", "A density-of-states mass gives the effective density of states at 300 K, and can lie under the conductivity mass where a band isn't parabolic.", "Values are capped at 50 mₑ. A heavier mass is only rough, and the interpolation's noise can make it far too light.", "Coordinates of k are in the reciprocal axes of the conventional cell.", "The remaining notes are on the crystal's structure and ground state.", "The gap in r²SCAN+rVV10 is typically 20 to 30% too narrow, by our tests."], "caution": "Some of these results are doubtful; see the notes after them.", "values": {"electron_mass_mₑ": 7.7, "electron_masses_by_direction_mₑ": {"at 9° from c": 4.0, "at 9° from the normal to the bc plane": 11, "along b": 20}, "electron_mass_within_layers_mₑ": 6.8, "electron_density_of_states_mass_mₑ": 6.4, "effective_density_of_conduction_states_at_300_K_per_cm3": 4.1e+20, "conduction_bottom_at": "zone-boundary point k = (0.5, 0, 0)", "distance_to_the_next_conduction_band_eV": 0.0, "hole_mass_mₑ": 10, "hole_masses_by_direction_mₑ": {"along c": 4.0, "along b": 25, "normal to the bc plane": "over 50"}, "hole_mass_within_layers_mₑ": 6.9, "hole_density_of_states_mass_mₑ": 12, "effective_density_of_valence_states_at_300_K_per_cm3": 1e+21, "valence_top_at": "near k = (0.33, 0, −0.5)", "distance_to_the_next_valence_band_eV": 0.0}, "structure": {"cell": {"a": 11.541, "b": 9.365, "c": 8.068, "beta": 110.66}, "sites": [["Cd", "2a", 0, 0, 0], ["C", "4e", 0.0751, 0.1659, 0.4021], ["C", "4e", 0.2159, 0.0382, 0.8388], ["C", "4e", 0.2272, 0.6822, 0.4701], ["C", "4e", 0.322, 0.0128, 0.8005], ["C", "4e", 0.3331, 0.7164, 0.4356], ["C", "4e", 0.3834, 0.6165, 0.3523], ["C", "4e", 0.5001, 0.6559, 0.3216], ["O", "4e", 0.4522, 0.2258, 0.6297], ["N", "4e", 0.0214, 0.2425, 0.9436], ["N", "4e", 0.1706, 0.5558, 0.4246], ["N", "4e", 0.4517, 0.0607, 0.2595], ["H", "4e", 0.1654, 0.1372, 0.7993], ["H", "4e", 0.1845, 0.7431, 0.0338], ["H", "4e", 0.3537, 0.095, 0.7322], ["H", "4e", 0.3772, 0.6808, 0.9735], ["H", "4e", 0.3755, 0.09, 0.2859], ["H", "4e", 0.4875, -0.0383, 0.2976], ["S", "4e", 0.151, 0.0382, 0.3467]], "relaxed_in": "r²SCAN+rVV10", "starting_structure": "a measured one from the Crystallography Open Database"}, "ground_state": {"method": "r²SCAN+rVV10", "program": "dft", "energy_above_hull_meV_per_atom": 202, "magnetic_order": "none"}, "notes_on_the_results": {"notes": ["Holes, whose edge lies at a point near k = (0.33, 0, −0.5): 3.99 mₑ along c, 25.0 along b and 220 normal to the bc plane, with a harmonic mean of 10.2. Within the layers the mass runs from 3.99 mₑ along c to 25.0 along b, with a harmonic mean of 6.88. Their density-of-states mass, with all bands and valleys, is 11.8 mₑ. At the edge's own wavevector, the next band lies 0.01 eV lower. Among the states within 0.1 eV of the edge, that vertical distance falls to zero.", "The remaining notes are on the crystal's structure and ground state.", "Its volume ends 7% smaller than in the measured structure from which it began. The calculation leaves out thermal and zero-point expansion."], "on_the_method": {"known_error": "We have no test on bands as narrow as its electrons' and holes', whose masses depend strongly on the functional, and whose real carriers often hop as small polarons."}}, "run_times": {"this_property": ["r²SCAN+rVV10 single point with band energies, 6 runs (74 atoms, 18 k-points): from 9 s (bands at 1 k-point) to 87 s (bands at 320 k-points) on 16 vCPUs (AMD EPYC), summing to 5.3 min.", "BoltzTraP2, band interpolation and Boltzmann transport (74 atoms, 10 bands, 305 irreducible k-points): 4 s on 4 vCPUs (AMD EPYC).", "Together these used 86 vCPU-minutes."]}}